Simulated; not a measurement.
{"material": "amorphous Al₀.₈Si₀.₂O₁.₆ on SiGe", "family": "amorphous insulators on silicon, germanium and other cubic channels", "design": {"channel": "SiGe", "host": "Al", "guest": "Si", "share": 0.2, "nitrogen": 0}, "what": "one periodic stack of amorphous Al₀.₈Si₀.₂O₁.₆ and SiGe(001), with two interfaces", "formula": "Al44Ge44O104Si55", "method": "A stack is periodic, with two abrupt interfaces on SiGe(001), and has no native oxide, interlayer, hydrogen or fixed charge. The insulator has just enough extra anions to take the electrons of the faces' cut bonds. The channel is an unstrained, ordered cell of eight atoms, and not a random alloy. The insulator was melted and quenched between the faces by the learned potential PET-MAD, with every mass set to 25 u, under restraints that keep the channel whole, its back bonds free of anions, the anions apart and the film unpolarised. Then r²SCAN relaxed it for up to about eight steps at one k-point, with the channel's inner planes held, and lined up the two sides by the potentials at their atoms. The insulator's edges are medians over 6 cells of the glass alone, which PET-MAD quenched and r²SCAN relaxed. They are from PBE0 with 1/ε∞ of exact exchange, in one snapshot of PET-MAD's zero-point and 300 K vibrations. The channel's edges are HSE06's at r²SCAN's lattice, with the valence edge raised as spin–orbit coupling raises r²SCAN's. The code is our DFT code, but for the channel's lattice and spin–orbit shift and the glass's ε∞, which are VASP's.", "check_against_measurements": {"summary": "This method failed its check, against internal photoemission from one group on 12 channels and photoemission from seven groups on silicon. Between channels, a change in the insulator's conduction edge over the channel's valence edge was 0.68 eV off (root mean square), where 0.5 was allowed and predicting no change gives 0.70. A change of insulator was 0.69 eV off for electrons, against 0.64, and 0.87 for holes, against 0.92. Without silica, both were about twice as far off as predicting no change. Against internal photoemission, the conduction edges of insulators other than silica lay 0.5 eV too low on silicon, on average, and 0.5 eV too high on germanium. Barriers for holes were 0.7 eV too high on average, and Al₂O₃'s and HfO₂'s on silicon 0.9 to 2.3 eV too high. Nine of the alloy channels weren't compared, SiGe among them. The channel's gap, which the barrier for electrons subtracts, is unchecked, as are the density, the permittivity and the bonds.", "properties": {}}, "caveats": ["The potential feels no long-range field, and it sets where the ions near the interface end up, and so the interface's dipole. Melting eight pairs again in r²SCAN moved their mean barriers by up to 0.7 eV, and the standard errors leave that out.", "A stack has a gap if r²SCAN gives it over 0.3 eV at its one k-point. The others are averaged in, and the mean is unsound if they are the majority.", "By our own rule, a cell is partly crystallised if its cations' strongest Bragg peak is over half a perfect crystal's. Glassy ones have 0.15 to 0.4 of it, and some lie between.", "The hybrid's gaps of these glasses can miss those of real films by about 2 eV either way. Silica's is 9.9 eV against a measured 8.9 (Afanas'ev and Stesmans, 2000)."], "this_stack": {"electron_barrier_ev": 2.014, "hole_barrier_ev": 4.638, "r2scan_gap_at_one_k_point_ev": 0.164}, "mean_of_all_stacks": {"electron_barrier_ev": 2.455, "hole_barrier_ev": 4.197, "percent_with_a_gap": 60.0}, "partly_crystallised": false, "strongest_bragg_peak_of_the_cations": 0.272, "mean_atom_of_the_channel_faces": {"bonds_to_insulator_anions": 2.0, "bonds_to_insulator_cations": 0.062, "bonds_along_the_face": 0.0, "share_with_under_four_bonds": 0.062}, "largest_force_left_ev_angstrom": 0.142, "quench_ps": 13.8, "structure_from_learned_potential": {"lattice_angstrom": [[11.106, 0.0, 0.0], [0.0, 11.106, 0.0], [0.0, 0.0, 31.978]], "sites_fractional": [["Si", 0.0251, 0.0155, 0.4275], ["Ge", 0.2352, 0.2353, 0.4281], ["Si", 0.0142, 0.5059, 0.4272], ["Ge", 0.227, 0.7439, 0.4303], ["Si", 0.5154, 0.0334, 0.4347], ["Ge", 0.7225, 0.2472, 0.4334], ["Si", 0.5022, 0.5404, 0.4616], ["Ge", 0.7544, 0.7665, 0.4306], ["Si", 0.1276, 0.3795, 0.3855], ["Ge", 0.3848, 0.129, 0.3874], ["Si", 0.1158, 0.8736, 0.3844], ["Ge", 0.3943, 0.6187, 0.398], ["Si", 0.6008, 0.3901, 0.3932], ["Ge", 0.876, 0.1309, 0.3922], ["Si", 0.6155, 0.8861, 0.3925], ["Ge", 0.8747, 0.6243, 0.3894], ["Si", 0.0009, 0.2512, 0.3467], ["Ge", 0.2508, 0.0011, 0.3464], ["Si", 0.9975, 0.7465, 0.3448], ["Ge", 0.2589, 0.5073, 0.3481], ["Si", 0.5078, 0.2557, 0.3463], ["Ge", 0.7484, 0.004, 0.3484], ["Si", 0.5026, 0.75, 0.3497], ["Ge", 0.7394, 0.4955, 0.3485], ["Si", 0.1223, 0.125, 0.3039], ["Ge", 0.3778, 0.375, 0.3039], ["Si", 0.1223, 0.625, 0.3039], ["Ge", 0.3778, 0.875, 0.3039], ["Si", 0.6223, 0.125, 0.3039], ["Ge", 0.8778, 0.375, 0.3039], ["Si", 0.6223, 0.625, 0.3039], ["Ge", 0.8778, 0.875, 0.3039], ["Si", 0.0027, 0.0, 0.2605], ["Ge", 0.2472, 0.25, 0.2605], ["Si", 0.0027, 0.5, 0.2605], ["Ge", 0.2472, 0.75, 0.2605], ["Si", 0.5027, 0.0, 0.2605], ["Ge", 0.7472, 0.25, 0.2605], ["Si", 0.5027, 0.5, 0.2605], ["Ge", 0.7472, 0.75, 0.2605], ["Si", 0.1223, 0.375, 0.2171], ["Ge", 0.3778, 0.125, 0.2171], ["Si", 0.1223, 0.875, 0.2171], ["Ge", 0.3778, 0.625, 0.2171], ["Si", 0.6223, 0.375, 0.2171], ["Ge", 0.8778, 0.125, 0.2171], ["Si", 0.6223, 0.875, 0.2171], ["Ge", 0.8778, 0.625, 0.2171], ["Si", 0.0027, 0.25, 0.1736], ["Ge", 0.2472, 0.0, 0.1736], ["Si", 0.0027, 0.75, 0.1736], ["Ge", 0.2472, 0.5, 0.1736], ["Si", 0.5027, 0.25, 0.1736], ["Ge", 0.7472, 0.0, 0.1736], ["Si", 0.5027, 0.75, 0.1736], ["Ge", 0.7472, 0.5, 0.1736], ["Si", 0.1223, 0.125, 0.1302], ["Ge", 0.3778, 0.375, 0.1302], ["Si", 0.1223, 0.625, 0.1302], ["Ge", 0.3778, 0.875, 0.1302], ["Si", 0.6223, 0.125, 0.1302], ["Ge", 0.8778, 0.375, 0.1302], ["Si", 0.6223, 0.625, 0.1302], ["Ge", 0.8778, 0.875, 0.1302], ["Si", 0.0117, 0.9909, 0.088], ["Ge", 0.2495, 0.2508, 0.0863], ["Si", 0.0002, 0.5034, 0.0857], ["Ge", 0.255, 0.7453, 0.0848], ["Si", 0.5022, 0.0008, 0.085], ["Ge", 0.7533, 0.2466, 0.0877], ["Si", 0.5063, 0.4958, 0.0863], ["Ge", 0.7538, 0.7447, 0.0855], ["Si", 0.1123, 0.3679, 0.0447], ["Ge", 0.3904, 0.1416, 0.0407], ["Si", 0.135, 0.877, 0.0413], ["Ge", 0.3894, 0.6185, 0.0404], ["Si", 0.6329, 0.3744, 0.044], ["Ge", 0.8883, 0.1173, 0.0486], ["Si", 0.6236, 0.8661, 0.044], ["Ge", 0.8962, 0.6372, 0.0375], ["Si", 0.0085, 0.2256, 0.0019], ["Ge", 0.2354, 0.0378, 0.0012], ["Si", 0.0563, 0.736, 0.9928], ["Ge", 0.2358, 0.4972, 0.0024], ["Si", 0.5585, 0.2265, 0.9977], ["Ge", 0.755, 0.9998, 0.006], ["Si", 0.5275, 0.7307, 0.9973], ["Ge", 0.7393, 0.5206, 0.0011], ["Al", 0.931, 0.3572, 0.5075], ["O", 0.7637, 0.7522, 0.824], ["Al", 0.9168, 0.5265, 0.6338], ["O", 0.1502, 0.2662, 0.7536], ["O", 0.675, 0.1048, 0.8959], ["Al", 0.6185, 0.4847, 0.9151], ["O", 0.0404, 0.8411, 0.7066], ["O", 0.227, 0.4791, 0.7331], ["O", 0.4465, 0.9849, 0.4755], ["Al", 0.7664, 0.6307, 0.6992], ["Si", 0.2871, 0.9867, 0.7749], ["Al", 0.7496, 0.754, 0.8798], ["Al", 0.4627, 0.8351, 0.9053], ["O", 0.1459, 0.6219, 0.9867], ["Al", 0.731, 0.3727, 0.8386], ["O", 0.3294, 0.8984, 0.8116], ["O", 0.9266, 0.8915, 0.7786], ["O", 0.2066, 0.0626, 0.8718], ["O", 0.7185, 0.7173, 0.7431], ["O", 0.6535, 0.6505, 0.5573], ["Al", 0.8196, 0.6398, 0.5477], ["O", 0.5335, 0.6668, 0.7974], ["O", 0.2597, 0.5737, 0.6056], ["O", 0.2463, 0.4274, 0.948], ["O", 0.0159, 0.8057, 0.6251], ["O", 0.0979, 0.6097, 0.4507], ["Al", 0.4387, 0.8576, 0.6068], ["O", 0.5922, 0.8857, 0.5304], ["O", 0.7311, 0.2684, 0.7921], ["Al", 0.3943, 0.8425, 0.7011], ["Al", 0.3639, 0.3984, 0.7468], ["Si", 0.7413, 0.8854, 0.5238], ["O", 0.8166, 0.8199, 0.5617], ["Si", 0.4226, 0.6372, 0.7683], ["O", 0.5293, 0.3695, 0.6655], ["O", 0.2581, 0.2563, 0.4813], ["Al", 0.1083, 0.677, 0.5015], ["O", 0.51, 0.135, 0.6788], ["O", 0.3826, 0.2531, 0.9049], ["Si", 0.0515, 0.3211, 0.7854], ["Al", 0.5285, 0.0386, 0.7194], ["O", 0.0716, 0.4013, 0.5316], ["Al", 0.1582, 0.5665, 0.775], ["O", 0.1972, 0.1436, 0.5586], ["O", 0.9377, 0.1443, 0.8941], ["O", 0.0402, 0.7928, 0.9477], ["O", 0.4196, 0.4315, 0.4767], ["O", 0.1049, 0.3023, 0.8924], ["Al", 0.8281, 0.8968, 0.8202], ["O", 0.5811, 0.8118, 0.6163], ["Al", 0.2841, 0.6233, 0.8591], ["Al", 0.2414, 0.898, 0.857], ["Al", 0.9824, 0.8255, 0.5706], ["O", 0.4407, 0.9908, 0.8892], ["Al", 0.4221, 0.3354, 0.5217], ["O", 0.7226, 0.4792, 0.7196], ["O", 0.8726, 0.3805, 0.6464], ["O", 0.7012, 0.003, 0.8174], ["O", 0.3692, 0.2289, 0.6235], ["Si", 0.2696, 0.6795, 0.5723], ["O", 0.1386, 0.6141, 0.8822], ["O", 0.4694, 0.4836, 0.9299], ["O", 0.8934, 0.681, 0.8933], ["O", 0.98, 0.9648, 0.4714], ["O", 0.341, 0.2994, 0.7028], ["O", 0.5347, 0.1338, 0.7656], ["Al", 0.0413, 0.7407, 0.8956], ["Al", 0.6905, 0.1145, 0.7789], ["Al", 0.6738, 0.6882, 0.6144], ["O", 0.0961, 0.4513, 0.8052], ["Al", 0.3259, 0.0957, 0.9071], ["Si", 0.6883, 0.4191, 0.5092], ["O", 0.4696, 0.789, 0.9563], ["O", 0.9225, 0.2722, 0.9656], ["O", 0.0992, 0.8424, 0.8604], ["O", 0.9876, 0.2108, 0.6002], ["O", 0.2127, 0.6018, 0.533], ["Al", 0.8242, 0.0385, 0.9081], ["O", 0.8153, 0.4786, 0.5297], ["O", 0.1185, 0.1414, 0.9851], ["O", 0.3395, 0.7648, 0.8785], ["O", 0.936, 0.3597, 0.7563], ["Al", 0.3448, 0.1439, 0.58], ["O", 0.047, 0.4576, 0.6085], ["O", 0.1321, 0.1116, 0.4305], ["Al", 0.1778, 0.4697, 0.5703], ["O", 0.8486, 0.3863, 0.8745], ["O", 0.0032, 0.9814, 0.5587], ["O", 0.2973, 0.0149, 0.9518], ["O", 0.9801, 0.6946, 0.5345], ["O", 0.5635, 0.2708, 0.9502], ["Si", 0.4401, 0.1915, 0.8005], ["Al", 0.9391, 0.0553, 0.5138], ["Al", 0.1729, 0.8665, 0.6303], ["O", 0.692, 0.5995, 0.8875], ["O", 0.307, 0.6031, 0.8011], ["O", 0.3675, 0.9773, 0.7311], ["O", 0.3298, 0.8396, 0.6495], ["O", 0.6186, 0.1292, 0.4492], ["O", 0.3154, 0.1213, 0.7926], ["Al", 0.5806, 0.4869, 0.6934], ["Al", 0.563, 0.226, 0.8967], ["O", 0.4056, 0.7392, 0.5664], ["Al", 0.7894, 0.397, 0.7605], ["Al", 0.6992, 0.8627, 0.7157], ["O", 0.287, 0.3602, 0.5522], ["Si", 0.9988, 0.3231, 0.631], ["O", 0.9928, 0.2041, 0.5096], ["Al", 0.5346, 0.7267, 0.5327], ["O", 0.6425, 0.6066, 0.6625], ["Al", 0.0778, 0.1634, 0.8655], ["O", 0.0252, 0.2146, 0.8181], ["O", 0.9899, 0.4712, 0.9251], ["O", 0.5753, 0.3811, 0.5364], ["Al", 0.5939, 0.0029, 0.8627], ["Al", 0.6886, 0.6492, 0.7937], ["O", 0.1498, 0.952, 0.765], ["Al", 0.482, 0.0193, 0.5271], ["O", 0.7837, 0.0198, 0.5162], ["O", 0.4103, 0.9897, 0.5771], ["O", 0.63, 0.6328, 0.9834], ["O", 0.943, 0.4201, 0.4577], ["O", 0.4704, 0.5176, 0.7371], ["O", 0.6085, 0.8449, 0.882], ["O", 0.1001, 0.3, 0.6651], ["O", 0.4442, 0.1747, 0.5356], ["O", 0.2996, 0.4661, 0.8746], ["O", 0.4208, 0.3313, 0.7912], ["Al", 0.8523, 0.5303, 0.9052], ["O", 0.7628, 0.7791, 0.4871], ["O", 0.0905, 0.707, 0.7708], ["Al", 0.0817, 0.0886, 0.5916], ["O", 0.647, 0.5108, 0.4713], ["O", 0.6989, 0.0166, 0.7335], ["O", 0.1971, 0.7942, 0.4813], ["O", 0.1592, 0.0174, 0.6303], ["O", 0.1876, 0.7998, 0.5789], ["O", 0.5474, 0.8831, 0.7006], ["O", 0.5158, 0.1583, 0.8433], ["O", 0.7886, 0.8016, 0.6755], ["O", 0.4856, 0.6682, 0.4859], ["O", 0.8145, 0.9721, 0.957], ["Al", 0.1805, 0.3345, 0.7075], ["Al", 0.1596, 0.2655, 0.524], ["Al", 0.9488, 0.3078, 0.9127], ["O", 0.7523, 0.4679, 0.9474], ["Si", 0.4402, 0.2549, 0.6655], ["Si", 0.3604, 0.4005, 0.9153], ["O", 0.9184, 0.6155, 0.6803], ["O", 0.6128, 0.3652, 0.8752], ["O", 0.7621, 0.3018, 0.4879], ["O", 0.7393, 0.4965, 0.8019], ["Al", 0.9438, 0.7753, 0.6723], ["O", 0.6351, 0.1052, 0.999], ["Al", 0.1333, 0.4608, 0.9017], ["O", 0.3684, 0.7244, 0.7337], ["O", 0.8269, 0.6232, 0.6039], ["O", 0.8379, 0.9087, 0.8753], ["Si", 0.0515, 0.8435, 0.7576]]}, "structure_after_r2scan": {"lattice_angstrom": [[11.106, 0.0, 0.0], [0.0, 11.106, 0.0], [0.0, 0.0, 31.978]], "sites_fractional": [["Si", 0.0171, 0.0201, 0.4292], ["Ge", 0.2268, 0.2331, 0.4304], ["Si", 0.0062, 0.5064, 0.4272], ["Ge", 0.2168, 0.7487, 0.4326], ["Si", 0.5092, 0.0334, 0.4347], ["Ge", 0.7098, 0.2499, 0.4314], ["Si", 0.4757, 0.554, 0.4637], ["Ge", 0.7537, 0.7723, 0.4317], ["Si", 0.1242, 0.3784, 0.3874], ["Ge", 0.3771, 0.1307, 0.3886], ["Si", 0.1083, 0.8765, 0.3856], ["Ge", 0.3884, 0.6241, 0.3988], ["Si", 0.5894, 0.3903, 0.391], ["Ge", 0.8724, 0.1383, 0.3933], ["Si", 0.612, 0.8872, 0.3928], ["Ge", 0.8688, 0.6241, 0.3889], ["Si", 0.9999, 0.2518, 0.3467], ["Ge", 0.2473, 0.9994, 0.3467], ["Si", 0.9954, 0.7465, 0.345], ["Ge", 0.2569, 0.5053, 0.349], ["Si", 0.5037, 0.2514, 0.3455], ["Ge", 0.7497, 0.0044, 0.3488], ["Si", 0.501, 0.7496, 0.3495], ["Ge", 0.7344, 0.4915, 0.3477], ["Si", 0.1223, 0.125, 0.3039], ["Ge", 0.3778, 0.375, 0.3039], ["Si", 0.1223, 0.625, 0.3039], ["Ge", 0.3778, 0.875, 0.3039], ["Si", 0.6223, 0.125, 0.3039], ["Ge", 0.8778, 0.375, 0.3039], ["Si", 0.6223, 0.625, 0.3039], ["Ge", 0.8778, 0.875, 0.3039], ["Si", 0.0027, 0.0, 0.2605], ["Ge", 0.2472, 0.25, 0.2605], ["Si", 0.0027, 0.5, 0.2605], ["Ge", 0.2472, 0.75, 0.2605], ["Si", 0.5027, 0.0, 0.2605], ["Ge", 0.7472, 0.25, 0.2605], ["Si", 0.5027, 0.5, 0.2605], ["Ge", 0.7472, 0.75, 0.2605], ["Si", 0.1223, 0.375, 0.2171], ["Ge", 0.3778, 0.125, 0.2171], ["Si", 0.1223, 0.875, 0.2171], ["Ge", 0.3778, 0.625, 0.2171], ["Si", 0.6223, 0.375, 0.2171], ["Ge", 0.8778, 0.125, 0.2171], ["Si", 0.6223, 0.875, 0.2171], ["Ge", 0.8778, 0.625, 0.2171], ["Si", 0.0027, 0.25, 0.1736], ["Ge", 0.2472, 0.0, 0.1736], ["Si", 0.0027, 0.75, 0.1736], ["Ge", 0.2472, 0.5, 0.1736], ["Si", 0.5027, 0.25, 0.1736], ["Ge", 0.7472, 0.0, 0.1736], ["Si", 0.5027, 0.75, 0.1736], ["Ge", 0.7472, 0.5, 0.1736], ["Si", 0.1223, 0.125, 0.1302], ["Ge", 0.3778, 0.375, 0.1302], ["Si", 0.1223, 0.625, 0.1302], ["Ge", 0.3778, 0.875, 0.1302], ["Si", 0.6223, 0.125, 0.1302], ["Ge", 0.8778, 0.375, 0.1302], ["Si", 0.6223, 0.625, 0.1302], ["Ge", 0.8778, 0.875, 0.1302], ["Si", 0.0081, 0.9927, 0.0886], ["Ge", 0.2472, 0.2518, 0.0869], ["Si", 0.9971, 0.5048, 0.0862], ["Ge", 0.2512, 0.7468, 0.0855], ["Si", 0.4992, 0.0022, 0.0856], ["Ge", 0.7504, 0.2484, 0.0883], ["Si", 0.5023, 0.4976, 0.0871], ["Ge", 0.7506, 0.7457, 0.0861], ["Si", 0.1059, 0.366, 0.046], ["Ge", 0.3822, 0.1384, 0.041], ["Si", 0.1266, 0.8746, 0.0421], ["Ge", 0.3811, 0.6169, 0.0411], ["Si", 0.6251, 0.3734, 0.0451], ["Ge", 0.8811, 0.1156, 0.0492], ["Si", 0.6164, 0.8647, 0.0451], ["Ge", 0.8877, 0.6348, 0.0375], ["Si", 0.0019, 0.2248, 0.0036], ["Ge", 0.2256, 0.0337, 0.003], ["Si", 0.0445, 0.7337, 0.9946], ["Ge", 0.2241, 0.4975, 0.0046], ["Si", 0.548, 0.2258, 1.0], ["Ge", 0.7449, 0.9981, 0.0077], ["Si", 0.5184, 0.729, 0.9994], ["Ge", 0.7285, 0.5187, 0.0029], ["Al", 0.9099, 0.3591, 0.5068], ["O", 0.7402, 0.7474, 0.8257], ["Al", 0.8939, 0.526, 0.6348], ["O", 0.1159, 0.2527, 0.7527], ["O", 0.6556, 0.1, 0.8972], ["Al", 0.6007, 0.4802, 0.918], ["O", 0.0202, 0.8328, 0.7087], ["O", 0.2047, 0.4687, 0.7355], ["O", 0.4386, 0.9883, 0.4758], ["Al", 0.7428, 0.629, 0.7005], ["Si", 0.2645, 0.9827, 0.777], ["Al", 0.73, 0.7491, 0.8816], ["Al", 0.4441, 0.8306, 0.9079], ["O", 0.1364, 0.6214, 0.9878], ["Al", 0.7094, 0.3696, 0.8404], ["O", 0.3109, 0.8957, 0.8136], ["O", 0.9051, 0.8829, 0.7803], ["O", 0.187, 0.0581, 0.8741], ["O", 0.6923, 0.7134, 0.7447], ["O", 0.6305, 0.6532, 0.5592], ["Al", 0.7973, 0.6415, 0.5485], ["O", 0.5086, 0.6633, 0.7993], ["O", 0.2361, 0.5754, 0.6073], ["O", 0.2283, 0.4235, 0.9501], ["O", 0.9909, 0.8063, 0.6267], ["O", 0.0878, 0.6107, 0.4514], ["Al", 0.416, 0.8617, 0.6088], ["O", 0.5726, 0.8889, 0.5336], ["O", 0.7048, 0.2645, 0.794], ["Al", 0.3689, 0.8398, 0.7029], ["Al", 0.3442, 0.3938, 0.748], ["Si", 0.7211, 0.8873, 0.5253], ["O", 0.7961, 0.8207, 0.5631], ["Si", 0.3982, 0.6341, 0.7698], ["O", 0.5049, 0.366, 0.6679], ["O", 0.2501, 0.2626, 0.4844], ["Al", 0.089, 0.679, 0.5019], ["O", 0.4896, 0.1311, 0.681], ["O", 0.3645, 0.2487, 0.908], ["Si", 0.0253, 0.3116, 0.7863], ["Al", 0.5052, 0.034, 0.7216], ["O", 0.0501, 0.4013, 0.5326], ["Al", 0.1359, 0.557, 0.777], ["O", 0.1757, 0.1444, 0.5599], ["O", 0.9184, 0.1409, 0.8962], ["O", 0.0236, 0.7876, 0.9492], ["O", 0.3903, 0.4457, 0.4773], ["O", 0.0864, 0.2981, 0.8936], ["Al", 0.8056, 0.8914, 0.8214], ["O", 0.5567, 0.8108, 0.619], ["Al", 0.2655, 0.6186, 0.8611], ["Al", 0.2231, 0.8937, 0.8592], ["Al", 0.9629, 0.826, 0.5715], ["O", 0.4216, 0.9857, 0.8908], ["Al", 0.3908, 0.335, 0.518], ["O", 0.6974, 0.4767, 0.721], ["O", 0.854, 0.3799, 0.6486], ["O", 0.678, 0.9979, 0.819], ["O", 0.3467, 0.2245, 0.6257], ["Si", 0.246, 0.6817, 0.5741], ["O", 0.1207, 0.6084, 0.8841], ["O", 0.4524, 0.478, 0.9335], ["O", 0.8743, 0.677, 0.895], ["O", 0.9596, 0.9647, 0.4711], ["O", 0.3195, 0.2901, 0.7057], ["O", 0.5102, 0.1286, 0.7678], ["Al", 0.0227, 0.7355, 0.8973], ["Al", 0.6662, 0.1105, 0.7808], ["Al", 0.6504, 0.6879, 0.6155], ["O", 0.0758, 0.4394, 0.8064], ["Al", 0.3071, 0.0917, 0.9089], ["Si", 0.6648, 0.4227, 0.507], ["O", 0.456, 0.7865, 0.959], ["O", 0.9132, 0.2691, 0.9676], ["O", 0.0822, 0.836, 0.8621], ["O", 0.9663, 0.2116, 0.6012], ["O", 0.1905, 0.6037, 0.5348], ["Al", 0.8052, 0.0342, 0.9091], ["O", 0.7905, 0.4833, 0.529], ["O", 0.1116, 0.1406, 0.9868], ["O", 0.3216, 0.7596, 0.8807], ["O", 0.9081, 0.3558, 0.7592], ["Al", 0.3249, 0.1492, 0.58], ["O", 0.0235, 0.4597, 0.6088], ["O", 0.1286, 0.1076, 0.4397], ["Al", 0.156, 0.4706, 0.5711], ["O", 0.8284, 0.3819, 0.8759], ["O", 0.9828, 0.982, 0.5592], ["O", 0.2834, 0.0081, 0.9532], ["O", 0.9595, 0.6958, 0.5352], ["O", 0.55, 0.2657, 0.9519], ["Si", 0.4166, 0.1872, 0.8027], ["Al", 0.9197, 0.0554, 0.5137], ["Al", 0.1475, 0.8673, 0.6321], ["O", 0.6723, 0.5948, 0.8896], ["O", 0.2844, 0.5969, 0.8029], ["O", 0.3438, 0.9744, 0.7332], ["O", 0.305, 0.8415, 0.6512], ["O", 0.6112, 0.1306, 0.449], ["O", 0.2908, 0.1182, 0.7948], ["Al", 0.5568, 0.4863, 0.6941], ["Al", 0.5444, 0.2217, 0.8985], ["O", 0.3812, 0.7431, 0.5692], ["Al", 0.7617, 0.3932, 0.7619], ["Al", 0.6749, 0.8596, 0.7176], ["O", 0.2653, 0.36, 0.5544], ["Si", 0.9793, 0.3243, 0.6315], ["O", 0.9733, 0.205, 0.5099], ["Al", 0.5118, 0.7326, 0.536], ["O", 0.6201, 0.6047, 0.6634], ["Al", 0.0579, 0.1588, 0.8673], ["O", 0.0017, 0.2061, 0.8198], ["O", 0.9714, 0.4673, 0.9263], ["O", 0.5501, 0.3786, 0.5321], ["Al", 0.5734, 0.9972, 0.8647], ["Al", 0.6636, 0.6456, 0.7953], ["O", 0.1281, 0.9434, 0.768], ["Al", 0.4624, 0.022, 0.528], ["O", 0.7649, 0.021, 0.5175], ["O", 0.3895, 0.9928, 0.5784], ["O", 0.6205, 0.6318, 0.9847], ["O", 0.9331, 0.4233, 0.4582], ["O", 0.4469, 0.5156, 0.7383], ["O", 0.59, 0.8408, 0.8847], ["O", 0.0848, 0.3035, 0.6643], ["O", 0.4232, 0.1761, 0.5361], ["O", 0.2846, 0.4624, 0.8768], ["O", 0.3982, 0.3272, 0.7929], ["Al", 0.8337, 0.5261, 0.9065], ["O", 0.7418, 0.7813, 0.4884], ["O", 0.0686, 0.6981, 0.773], ["Al", 0.0599, 0.0889, 0.5925], ["O", 0.6214, 0.5193, 0.4706], ["O", 0.6747, 0.0126, 0.7357], ["O", 0.1801, 0.7968, 0.4836], ["O", 0.1299, 0.0174, 0.6326], ["O", 0.1619, 0.801, 0.5806], ["O", 0.5225, 0.8784, 0.7034], ["O", 0.4932, 0.1554, 0.8453], ["O", 0.7661, 0.7999, 0.6781], ["O", 0.4607, 0.6786, 0.4895], ["O", 0.7968, 0.9686, 0.9578], ["Al", 0.159, 0.3256, 0.7089], ["Al", 0.1381, 0.2661, 0.5249], ["Al", 0.9307, 0.3046, 0.9144], ["O", 0.7363, 0.4634, 0.9492], ["Si", 0.4179, 0.2496, 0.6676], ["Si", 0.3433, 0.3965, 0.9178], ["O", 0.8946, 0.6137, 0.6816], ["O", 0.5924, 0.3617, 0.8773], ["O", 0.7457, 0.3092, 0.486], ["O", 0.7137, 0.4927, 0.8036], ["Al", 0.9209, 0.7735, 0.6737], ["O", 0.6271, 0.1064, 0.0022], ["Al", 0.1158, 0.4557, 0.9039], ["O", 0.3425, 0.7217, 0.7357], ["O", 0.8038, 0.6225, 0.605], ["O", 0.8182, 0.9045, 0.8763], ["Si", 0.0304, 0.8349, 0.7597]]}, "definitions": "The barrier for holes is the channel's valence edge less the insulator's, and that for electrons is the insulator's conduction edge less the channel's. By our own rule, the glass's valence edge passes over one filled level for every 20 anions, which in oxides usually puts it 0.2 to 0.7 eV under the highest, and with nitrogen can put it further. Its conduction edge passes over up to as many empty levels that are spread over fewer than ten atoms.", "run_times": ["r²SCAN and HSE06 on the channel's crystal in our DFT code (8 atoms): 40 s on 16 vCPUs (AMD EPYC).", "melt, quench and vibrations of the glass with PET-MAD, 6 runs (117 atoms): 1,820 to 1,961 s each on 4 vCPUs (AMD EPYC).", "r²SCAN relaxation of the glass in our DFT code, 6 runs (117 atoms): 81 to 266 s each on 16 vCPUs (AMD EPYC).", "levels of the glass in our DFT code, once with HSE06 and twice with dielectric-dependent PBE0, 6 runs (117 atoms): 115 to 319 s each on 16 vCPUs (AMD EPYC).", "melt and quench of the insulator on the channel with PET-MAD, 10 runs (247 atoms): 644 to 1,574 s each on 16 vCPUs (AMD EPYC, Intel Xeon).", "r²SCAN relaxation of the stack in our DFT code, 10 runs (247 atoms): 149 to 341 s each on 16 vCPUs (AMD EPYC, Intel Xeon)."]}